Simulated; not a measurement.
{"formula": "CuMgP2O7", "space_group": "P-1", "property": "relaxed structure and formation energy", "method": {"name": "r²SCAN+U (U = 3 eV on Cu)", "program": "dft", "known_error": "On oxides, oxysalts and halides of mono- and divalent Cu in our tests, each left out of the fit of its elements' energies, it missed measured formation enthalpies by 0.02 eV per atom on average. Its competing phases and elements may have used any of our builds. Put on one zero, their energies agreed within 0.13 meV per atom in nine of ten, but about one magnetic run in fifty ended in another state."}, "notes": ["A learned potential took the relaxation's first steps, and DFT finished it. No distortion of lower symmetry was looked for, except any that an order of spins or orbitals brings, so the crystal may be unstable against one.", "The hull is built from a list of measured and predicted phases of these elements, in the same method. Most of those were relaxed by a learned potential and then loosely by DFT, which in a few left the potential's cell as it was.", "The energies of the metals with a U, and of O₂, F₂ and Cl₂, each have a shift that is fitted to measured formation enthalpies.", "A label such as P1 counts that element's sites, in the structure's order.", "The formation energy is relative to Cu's fitted energy, hcp Mg, black P (measured enthalpies usually start from red P or else from white P, which lies higher) and O₂'s fitted energy.", "Its gap is called direct or indirect in the zone of the magnetic cell, which is twice as large as the crystal's primitive cell and folds its bands.", "In our tests on ten oxides and oxychlorides of divalent Cu, the gap in r²SCAN with a U missed measured ones by 0.4 eV on average, and was from 1.0 too narrow to 0.4 too wide.", "r²SCAN+U can choose the wrong magnetic order, or give one to a crystal that really has none."], "caution": "Some of these results are doubtful; see the notes after them.", "values": {"formation_energy_eV_per_atom": -2.376, "energy_above_hull_meV_per_atom": 28, "band_gap_eV": 2.63, "gap_is_direct": false, "least_direct_gap_eV": 2.67, "density_g_per_cm3": 3.51, "volume_Å3_per_atom": 11.25, "magnetic_order": "antiferromagnetic", "kind_of_order_is_decided_in_this_method": true, "net_moment_μB_per_formula_unit": 0.0, "dimensions_of_bonding": 3, "is_polar": false, "nearest_neighbours_Å": {"P–O": 1.5, "Cu–O": 1.9, "Mg–O": 1.99}, "neighbours": {"Cu": "5 O (4 at 1.90 to 2.03 and 1 at 2.42 Å) [distorted CuO₅ square pyramid; 1 more O at 2.84 Å]", "Mg": "5 O at 1.99 to 2.07 Å [distorted MgO₅ trigonal bipyramid]", "P1 and P2": "4 O at 1.50 to 1.63 Å", "O1": "1 P at 1.51 Å and 1 Mg at 1.99 Å", "O2": "1 P at 1.50 Å and 1 Cu at 1.95 Å (P–O–Cu 138°)", "O3": "1 P at 1.51 Å and 2 Cu at 1.90 and 2.42 Å", "O4 and O7": "1 P at 1.54 Å, 1 Cu at 1.95 to 2.03 Å and 1 Mg at 2.06 to 2.07 Å", "O5": "2 P at 1.58 and 1.63 Å (139° apart)", "O6": "1 P at 1.52 Å and 2 Mg at 2.04 and 2.05 Å"}, "shortest_distances_of_other_pairs_Å": {"Cu–Mg": 3.08, "Mg–Mg": 3.16, "Cu–Cu": 3.24}, "lowest_mixture_of_other_formulas": [{"formula": "Cu2P2O7", "space_group": "C2/c", "share_of_atoms": 0.5, "formation_energy_eV_per_atom": -1.918, "structure_is_from": "the Materials Project"}, {"formula": "Mg2P2O7", "space_group": "P2_1/c", "share_of_atoms": 0.5, "formation_energy_eV_per_atom": -2.866, "structure_is_from": "the Materials Project"}], "energy_above_that_mixture_meV_per_atom": 16}, "structure": {"cell": {"a": 6.111, "b": 6.265, "c": 7.138, "alpha": 69.35, "beta": 76.2, "gamma": 80.93}, "sites": [["Cu", "2i", 0.1645, 0.0918, 0.2785], ["Mg", "2i", 0.4428, 0.2841, 0.6961], ["P", "2i", 0.1022, 0.6395, 0.173], ["P", "2i", 0.3389, 0.79, 0.7338], ["O", "2i", 0.1296, 0.2514, 0.8613], ["O", "2i", 0.1095, 0.3935, 0.3087], ["O", "2i", 0.1501, 0.9494, 0.6433], ["O", "2i", 0.2395, 0.7851, 0.231], ["O", "2i", 0.2487, 0.6239, 0.9548], ["O", "2i", 0.4496, 0.6299, 0.6141], ["O", "2i", 0.5075, 0.9367, 0.7506]], "relaxed_in": "r²SCAN+U (U = 3 eV on Cu)", "before_relaxation": {"source": "a calculated one from the Alexandria database", "space_group": "P-1", "cell": {"a": 6.177, "b": 6.339, "c": 7.418, "alpha": 70.89, "beta": 74.38, "gamma": 81.2}, "sites": [["Cu", "2i", 0.1768, 0.0928, 0.2715], ["Mg", "2i", 0.4401, 0.2895, 0.6899], ["P", "2i", 0.1148, 0.6371, 0.1689], ["P", "2i", 0.3324, 0.7913, 0.7328], ["O", "2i", 0.121, 0.2644, 0.8464], ["O", "2i", 0.1339, 0.395, 0.295], ["O", "2i", 0.138, 0.9408, 0.6578], ["O", "2i", 0.2537, 0.7837, 0.2234], ["O", "2i", 0.2549, 0.6274, 0.9493], ["O", "2i", 0.443, 0.6324, 0.611], ["O", "2i", 0.4998, 0.9472, 0.7376]]}}, "notes_on_the_results": {"notes": ["Through its 5 O, Cu shares edges with 1 Cu and 1 Mg, and corners with 5 P. Through its 5 O, Mg shares edges with 1 Cu and 1 Mg, and corners with 5 P. Through its 4 O, P1 shares corners with 2 Cu, 2 Mg and 1 P (P–O–P 139°). Through its 4 O, P2 shares corners with 3 Cu, 3 Mg and 1 P (P–O–P 139°).", "The crystal lies 28 meV per atom above another structure of this formula, one from the Materials Project in space group P-1 too but with its atoms arranged differently. That structure has a formation energy of −2.404 eV per atom and 10.7 Å³ per atom, and is listed with 22 atoms in its primitive cell. On its own mesh of k-points, that structure's gap is 2.3 eV in r²SCAN+U (a full calculation may find another magnetic order, and a gap that differs by about 1 eV).", "Occupations of the d shells' natural orbitals, out of 1 for each spin, with U = 3 eV on Cu: Cu, majority 1.00 × 3, 0.99 × 2 and minority 1.00 × 3, 0.99, 0.27.", "The electrons with a U may settle in several states, and this is the lowest that a search found in this cell."]}, "run_times": {"relaxation_and_ground_state": ["The learned potential PET-MAD, first guess at the structure, which DFT may not use (22 atoms): 14 s on 4 vCPUs (AMD EPYC).", "r²SCAN+U single point, 29 runs (spin-polarised): from 5 s (44 atoms, 12 k-points, light settings) to 40 s (44 atoms, 84 k-points) on 16 vCPUs (AMD EPYC), summing to 6.5 min.", "r²SCAN+U single point (22 atoms, 36 k-points, light settings): 10 s on 4 vCPUs (AMD EPYC).", "r²SCAN+U search for the lowest filling of the orbitals (22 atoms, 12 k-points, spin-polarised, light settings): 2.0 min on 4 vCPUs (AMD EPYC).", "r²SCAN+U search for the lowest filling of the orbitals (44 atoms, 8 k-points, spin-polarised, light settings): 16 s on 16 vCPUs (AMD EPYC).", "r²SCAN+U relaxation (22 atoms, 48 k-points, spin-polarised, 8 steps): 26 s on 16 vCPUs (AMD EPYC).", "r²SCAN+U single point with band energies, 3 runs (44 atoms, 84 k-points, spin-polarised): from 57 s (bands at 30 k-points) to 94 s (bands at 108 k-points) on 16 vCPUs (AMD EPYC), summing to 3.7 min.", "Together these used 3.0 vCPU-hours."]}}